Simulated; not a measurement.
{"formula": "Ba3CaSb2O9", "space_group": "C2/c", "property": "electric field gradients and quadrupole couplings", "method": {"name": "r²SCAN", "program": "dft", "known_error": "In our tests on 74 crystals, 83 quadrupole couplings of various elements lay typically 10% from the measured ones, and within 25% four times in five, though small ones can be far off."}, "notes": ["The gradients are for atoms at rest. Vzz is the tensor's principal value of largest size. A coupling is the size of eQVzz/h, for the isotope's tabulated quadrupole moment Q (Stone, IAEA, INDC(NDS)-0833, 2021). A site's number counts its element's sites in the structure's order.", "Spin–orbit coupling is left out, which can move the gradients at and beside Sb. In our tests it moved some heavy elements' by next to nothing, and Bi's in Bi₂Se₃ by over half.", "The remaining notes are on the crystal's structure and ground state.", "The gap in r²SCAN is typically 20 to 30% too narrow, by our tests."], "caution": "Some of these results are doubtful; see the notes after them.", "structure": {"cell": {"a": 6.023, "b": 10.402, "c": 14.898, "beta": 92.04}, "sites": [["Ba", "4e", 0, 0.0066, 0.25], ["Ba", "8f", 0.0094, 0.3331, 0.5917], ["Ca", "4a", 0, 0, 0], ["Sb", "8f", 0.0201, 0.3339, 0.1544], ["O", "4e", 0, 0.4803, 0.25], ["O", "8f", 0.0448, 0.1729, 0.0914], ["O", "8f", 0.1939, 0.4111, 0.4285], ["O", "8f", 0.2165, 0.2624, 0.2632], ["O", "8f", 0.2217, 0.0888, 0.8964]], "relaxed_in": "r²SCAN", "starting_structure": "a measured one from the Crystallography Open Database"}, "values": {"sites": {"Ba1": {"Vzz_1e21_V_per_m2": -10.4, "asymmetry": 0.92, "isotope": "137Ba", "quadrupole_coupling_size_MHz": 59.2, "highest_NQR_line_MHz": 33.5}, "Ba2": {"Vzz_1e21_V_per_m2": 5.17, "asymmetry": 0.31, "isotope": "137Ba", "quadrupole_coupling_size_MHz": 29.5, "highest_NQR_line_MHz": 15.0}, "Ca": {"Vzz_1e21_V_per_m2": 0.71, "asymmetry": 0.45, "isotope": "43Ca", "quadrupole_coupling_size_MHz": 0.703, "highest_NQR_line_MHz": 0.147}, "Sb": {"Vzz_1e21_V_per_m2": 2.93, "asymmetry": 0.65, "Vzz_axis": "at 44° to its shortest bond (to O)", "isotope": "121Sb", "quadrupole_coupling_size_MHz": 38.4, "highest_NQR_line_MHz": 10.8}, "O1": {"Vzz_1e21_V_per_m2": -7.62, "asymmetry": 0.54, "isotope": "17O", "quadrupole_coupling_size_MHz": 4.72, "highest_NQR_line_MHz": 1.35}, "O2": {"Vzz_1e21_V_per_m2": 7.49, "asymmetry": 0.01, "isotope": "17O", "quadrupole_coupling_size_MHz": 4.64, "highest_NQR_line_MHz": 1.39}, "O3": {"Vzz_1e21_V_per_m2": 7.93, "asymmetry": 0.11, "isotope": "17O", "quadrupole_coupling_size_MHz": 4.91, "highest_NQR_line_MHz": 1.47}, "O4": {"Vzz_1e21_V_per_m2": -7.43, "asymmetry": 0.49, "isotope": "17O", "quadrupole_coupling_size_MHz": 4.6, "highest_NQR_line_MHz": 1.32}, "O5": {"Vzz_1e21_V_per_m2": 7.88, "asymmetry": 0.18, "isotope": "17O", "quadrupole_coupling_size_MHz": 4.88, "highest_NQR_line_MHz": 1.45}}}, "ground_state": {"method": "r²SCAN", "program": "dft", "energy_above_hull_meV_per_atom": 0, "magnetic_order": "none"}, "notes_on_the_results": {"notes": ["By Löwdin's projections, Sb's p orbital along the axis of Vzz holds 0.61 electrons, and the two across it 0.61 each on average. These counts move charge from anions to cations, so they compare only between sites with like neighbours, and to about 0.03 electron. In our tests an imbalance of under 0.2 electron followed the gradient poorly.", "Where the asymmetry is near 1, Vzz's sign and axis say little."]}, "run_times": {"this_property": ["r²SCAN single point with electric field gradients (30 atoms, 96 k-points): 16 s on 16 vCPUs (AMD EPYC).", "r²SCAN single point (30 atoms, 96 k-points): 22 s on 16 vCPUs (AMD EPYC).", "Together these used 10 vCPU-minutes."]}}